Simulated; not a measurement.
{"formula": "Ba2RhO5", "space_group": "Pnma", "property": "altermagnetism and spin splitting", "method": {"name": "r²SCAN", "program": "dft", "known_error": "Its classing of a given order agreed with a second analysis for all 137 antiferromagnets in our tests, so it is as sure as the calculated order and structure."}, "notes": ["The remaining notes are on the crystal's structure and ground state.", "r²SCAN can choose the wrong magnetic order, or give one to a crystal that really has none."], "caution": "The crystal's structure or ground state is in some doubt; see the notes after the results.", "values": {"is_altermagnet": false, "largest_spin_moment_within_a_sphere_μB": 1.14, "best_other_order_less_best_altermagnet_meV_per_magnetic_atom": -21}, "structure": {"cell": {"a": 7.322, "b": 5.683, "c": 11.484}, "sites": [["Ba", "4c", 0.019, 0.25, 0.2082], ["Ba", "4c", 0.33, 0.25, 0.9214], ["Rh", "4c", 0.3259, 0.25, 0.566], ["O", "4a", 0, 0, 0], ["O", "4c", 0.2066, 0.25, 0.4143], ["O", "4c", 0.4741, 0.25, 0.6983], ["O", "8d", 0.1777, 0.0083, 0.6205]], "relaxed_in": "r²SCAN", "starting_structure": "a calculated one from the Alexandria database"}, "ground_state": {"method": "r²SCAN", "program": "dft", "energy_above_hull_meV_per_atom": 13, "magnetic_order": "antiferromagnetic"}, "notes_on_the_results": {"notes": ["In the calculated order, spins are opposed in half of the Rh–Rh pairs at 4.11 Å and in none at 5.59 Å. The real crystal's pattern can be another.", "It isn't an altermagnet, since a translation takes one spin's atoms to the other's, which makes the two spins' bands the same at every k-point. Of the orders that were searched, the best altermagnet lies 21 meV per Rh higher. That compares the best order of each sort on the structure and k-points of the search's rougher runs, and so leaves out what each gains by relaxing.", "The remaining notes are on the crystal's structure and ground state.", "Without a U, the gap in r²SCAN of a compound with moments on an open d shell can be several times too narrow.", "The ground state leaves out spin–orbit coupling, which is strong on Rh, and can change or remove the moments, and with them the order and any gap."]}}